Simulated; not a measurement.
{"step": "CH3OH* → CH2OH* + H*", "face": "θ-CuAl₂(001)", "about": "Part of a network of reactions for the thermal atomic layer deposition of CuAl2 on itself. The slab was cut from the crystal at rev-vdW-DF2's lattice (a = 6.044, c = 4.870 Å), and is 7.1 Å thick, with its lowest 55% of atoms held and Al outermost. In rev-vdW-DF2 it had the lowest surface energy of 29 endings of 9 low-index faces that aren't polar, each in its smallest cell, at chemical potentials midway between those of the film's equilibria with its two neighbouring solids. In rev-vdW-DF2's tests of this slab with Cl, CO and an adatom, a finer k-mesh than the energies' moved an energy of adsorption by up to 0.07 eV (5.8%), a wider cell (where the site was the same) by 0.02 eV (1.8%), and more held layers by 0.10 eV (8.0%), where the percentages are of those energies' mean size. The film is taken to be this form of the crystal, though it may grow in another, or be amorphous.", "method": "Plane-wave PAW DFT in our DFT code. rev-vdW-DF2 made the structures and vibrations, from starts that learned potentials proposed, and r²SCAN+rVV10, optB88-vdW and RPBE are single points on those structures. optB88-vdW is close kin to rev-vdW-DF2, so their agreement shows little, and RPBE has no dispersion, so it binds large fragments too weakly. A star marks what is adsorbed. Each fragment is alone in its cell on a clean face, where a film that grows is crowded and rough. Energies are electronic, with no zero-point energy unless they say so. The slab is Al64Cu24, with its lowest 48 atoms held, in a cell of 1.46 nm² by 25 Å, with a dipole correction. Its k-mesh is 3×3 for structures and 3×3 for energies, which are extrapolated from a Gaussian smearing of 0.2 eV. Each energy had a search for lower electronic states. rev-vdW-DF2's also tested for a magnet, and the other methods have spin only where it found one. Wavenumbers are with the slab held still, so by the reduced mass the stretch of a bond to one of its atoms is too low, by up to about half where that atom is much the lighter. Reactants and products are each at their lowest found, and apart, from runs that aren't among those timed here. Free molecules and solids were relaxed in rev-vdW-DF2 too, in cells and meshes of their own, and each method has one cutoff for them and the slab. Atoms count as bonded within 1.22 times the sum of their covalent radii plus 0.1 Å, and hollows of different stacking aren't told apart.", "search": "The learned potential PET-MAD began 18 scans and 40 guesses with the bonds half made, and refined the lowest, which it also tried at 24 other places. Another learned potential climbed from 32 copies of the lowest tops. DFT tried 3 of the lowest paths, and a lower one may exist. Moves between sites and conformers are taken to be faster than the step. One calculator jumped between all these structures, which is the likely cause of any warning on its trajectory's energy.", "known_errors": ["Against 15 barriers of small molecules on Ru, Rh, Ir and NiAl, derived from measurements (three are those of functionals that match molecular beams, one of them RPBE), the mean absolute error was 0.41 eV (46% of the mean size) in rev-vdW-DF2, 0.50 (55%) in r²SCAN+rVV10, 0.35 (39%) in optB88-vdW and 0.16 (18%) in RPBE. On average rev-vdW-DF2 put the 7 from the gas 0.56 eV (77%) too low, the 5 splittings on the surface 0.29 eV (31%) too low and the 3 recombinations 0.28 eV (22%) too high. In rev-vdW-DF2, 29 differences between them of over 0.2 eV (0.87 on average) were 58% off, and 86% had the right sign. So rev-vdW-DF2 missed our pass mark (0.2 eV and 25%, with differences under 50% off and 85% right in sign). RPBE met it. Trends between faces are barely tested. No measured case had a halogen, a precursor or a large ligand, or was on Mo or a silicide.", "A random 162 steps were searched again on PET-MAD alone, about three times as hard and from another seed. In rev-vdW-DF2 its top was over 0.1 eV lower (about 14% of a typical barrier) in 24, and that much higher in 11. Only 10 of the lower ones were converged saddles that lead to the products, and those were at most 0.5 eV lower.", "As a test of the program alone, VASP made r²SCAN+rVV10 single points on the same structures for 1099 steps of smaller fragments without spin. Its barriers differed from our DFT code's by a mean 0.004 eV (0.6% of their mean size), and by at most 0.03."], "outcome": "The top is a saddle that was converged on DFT's forces, with a negative curvature along its mode. DFT relaxations from its two sides gave the structures before and after it. Those could stop at 0.05 eV/Å, so either may be a shelf and no true minimum.", "top_above_the_reactants_eV": {"rev-vdW-DF2": 1.59, "r²SCAN+rVV10": 1.62, "optB88-vdW": 1.64, "RPBE": 1.71, "range": "0.12 eV, 7% of their mean size (0.05 eV without RPBE)"}, "top_above_the_free_molecule_eV": {"rev-vdW-DF2": 0.79, "r²SCAN+rVV10": 0.72, "optB88-vdW": 0.82, "RPBE": 1.37, "range": "0.65 eV, 70% of their mean size (0.10 eV without RPBE)", "signs": "agree"}, "reaction_energy_eV": {"rev-vdW-DF2": 0.31, "r²SCAN+rVV10": 0.4, "optB88-vdW": 0.21, "RPBE": 0.38, "range": "0.19 eV, 58% of their mean size (0.19 eV without RPBE)", "signs": "agree"}, "rates": {"about": "By transition-state theory, at kT/h over the highest in free energy of the top and the two sides, with no tunnelling, diffusion or count of equivalent paths. Where two fragments meet, a constant is per site, and is to be multiplied by both coverages. The adsorbate's atoms vibrate harmonically on a rigid slab, with imaginary modes and those under 50 cm⁻¹ raised to that, which understates the entropy of what is loosely bound.", "°C": [200, 300, 400], "forward": {"rev-vdW-DF2_zero_point_change_to_the_top_eV": -0.19, "rev-vdW-DF2_prefactor_over_the_top_at_300_°C_per_s": "8.9e+11", "log10_rate_constant_per_s": {"rev-vdW-DF2": [-3.0, -0.3, 1.5], "r²SCAN+rVV10": [-3.3, -0.6, 1.3], "optB88-vdW": [-3.5, -0.8, 1.1], "RPBE": [-4.2, -1.4, 0.7], "range": [1.2, 1.1, 0.8], "range_without_RPBE": [0.5, 0.5, 0.4]}}, "backward": {"rev-vdW-DF2_zero_point_change_to_the_top_eV": -0.04, "rev-vdW-DF2_prefactor_over_the_top_at_300_°C_per_s": "5.3e+12", "log10_rate_constant_per_s": {"rev-vdW-DF2": [-0.5, 1.9, 3.5], "r²SCAN+rVV10": [0.2, 2.4, 3.9], "optB88-vdW": [-2.1, 0.5, 2.3], "RPBE": [-1.0, 1.4, 3.1], "range": [2.3, 1.9, 1.6], "range_without_RPBE": [2.3, 1.9, 1.6]}}, "from_the_gas": {"about": "Of an ideal gas that is trapped at every collision, and then either leaves or takes this step, on 15 sites a nm².", "collisions_per_site_and_s_at_10_Pa": [14000.0, 13000.0, 12000.0], "log10_chance_per_collision": {"rev-vdW-DF2": [-11.3, -10.0, -9.0], "r²SCAN+rVV10": [-10.6, -9.4, -8.5], "optB88-vdW": [-11.6, -10.3, -9.3], "RPBE": [-17.6, -15.2, -13.4], "range": [7.0, 5.8, 4.9], "range_without_RPBE": [1.0, 0.9, 0.8]}}}, "in_rev-vdW-DF2": {"apart": {"CH3OH*": "O to 1 Al", "CH2OH*": "C to 1 Al; O to 1 Al", "H*": "H to 1 Al"}, "along_the_path": {"before": {"eV_against_the_top_on_the_structures_mesh": -1.6, "parting_C1–H2_Å": 1.1, "bonded": "O to 1 Al"}, "top": {"eV_against_the_top_on_the_structures_mesh": 0.0, "parting_C1–H2_Å": 1.48, "bonded": "C to 1 Al; H to 1 Al; O to 1 Al"}, "after": {"eV_against_the_top_on_the_structures_mesh": -1.25, "parting_C1–H2_Å": 2.61, "bonded": "C to 1 Al; H to 2 Al; O to 1 Al"}}, "at_the_top": {"bonds_to_the_slab_Å": {"C1–Al(s)": [2.38], "H2–Al(s)": [1.93], "O5–Al(s)": [2.01]}, "own_bonds_Å": {"C1–H3": 1.1, "C1–H4": 1.1, "C1–O5": 1.48, "O5–H6": 0.99}, "bader_charge_e": -1.01, "bader_charges_e": {"C1": -0.0, "H2": -0.44, "H3": 0.03, "H4": 0.05, "O5": -1.2, "H6": 0.55}, "work_function_eV": {"clean": 4.06, "with_it": 3.77}, "largest_move_of_a_slab_atom_Å": 0.24, "wavenumbers_cm-1": "1189i 127 136 200 271 367 523 564 805 922 1058 1141 1167 1231 1403 2887 3012 3403", "structure_Å": "C1 0.00 0.00 2.17; H2 1.07 -0.13 1.16; H3 -1.06 -0.22 2.39; H4 0.62 -0.31 3.03; O5 0.12 1.47 2.01; H6 -0.75 1.90 2.19; Al(s) -0.40 -1.22 0.18; Al(s) 2.54 -0.12 -0.09; Al(s) 0.61 1.78 0.09"}}, "notes": ["No barrier was sought between the gas and its adsorbed state."], "run_times": ["a search for a fragment's poses with the learned potential PET-MAD (94 atoms): 184 s on 16 vCPUs (AMD EPYC).", "a search for a step's saddles with the learned potential PET-MAD (94 atoms): 965 s on 16 vCPUs (AMD EPYC).", "rev-vdW-DF2 search for a saddle and its ends in our DFT code, with the learned potential PET-MAD choosing the steps (94 atoms): 777 s on 16 vCPUs (AMD EPYC).", "rev-vdW-DF2 relaxation of a slab in our DFT code (88 atoms): 45 s on 16 vCPUs (AMD EPYC).", "rev-vdW-DF2 single point on a slab in our DFT code, with a search for lower electronic states, 3 runs (88 to 94 atoms): 29 to 265 s each on 16 vCPUs (AMD EPYC).", "r²SCAN+rVV10 single point on a slab in our DFT code, with a search for lower electronic states, 2 runs (88 to 94 atoms): 112 to 128 s each on 16 vCPUs (AMD EPYC).", "optB88-vdW single point on a slab in our DFT code, with a search for lower electronic states, 2 runs (88 to 94 atoms): 32 to 48 s each on 16 vCPUs (AMD EPYC).", "RPBE single point on a slab in our DFT code, with a search for lower electronic states, 2 runs (88 to 94 atoms): 30 to 34 s each on 16 vCPUs (AMD EPYC).", "searches for saddles and their ends with a learned potential, and not DFT (94 atoms): 17 s on one shared H100.", "rev-vdW-DF2 force constants of an adsorbate by finite differences in our DFT code (94 atoms): 979 s on 16 vCPUs (AMD EPYC)."]}